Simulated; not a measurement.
{"formula": "Y8RhZn2", "space_group": "C2/m", "property": "orbital make-up of the electronic states", "method": {"name": "r²SCAN, with Löwdin's projections of the states", "program": "our DFT code", "known_error": "In our tests on 61 crystals, our DFT code and VASP agreed within 0.05 eV on a centre and 1 point on a share nine times in ten, but another choice of orbitals often changes a share by 10 to 60% of itself, and typically moves a centre by 0.1 eV, or by 0.3 for an early metal's d and 0.7 for a metal's p."}, "notes": ["Our DFT code projects the states on free atoms' orbitals, made orthogonal by Löwdin's method, and our own script averages over energy, so counts and shares are approximate.", "A shell's centre is the mean energy of the middle 80% of its filled states, over all its element's atoms, and its marks are the means around their 10% and 90% points. Its count includes its share of the bonds, so a formally empty shell has one too.", "In our tests against measurement (in arXiv:1505.05245 and arXiv:2007.11150), r²SCAN put the d states of Zn and Cd 1.6 to 3.2 eV too high.", "Energies are from the Fermi level, and states are counted down to −12 eV, or −17 for Y 4d and Zn 3d. A shell may have gaps between its marks, so its centre is a mean and needn't be a level. Weight in a distant band can pull a mark far out, and the centre too.", "Densities of states are of both spins, and are converged to about 5%, except beside narrow peaks and in dips. Those at the Fermi level are averaged over about 0.1 eV, so beside a steep edge they take in its tail.", "The rest of the states lies in shells that aren't named, such as most elements' outer s, or in no orbital, as between the atoms. Most metals' empty p shells aren't projected on, so their neighbours' counts and shares take in part of that weight.", "The d shell of Y is wide enough to take in part of the neighbours' states, so its weight in the filled states and at the Fermi level can be too high."], "caution": "The crystal's structure or ground state is in some doubt; see the notes after the results.", "structure": {"cell": {"a": 17.618, "b": 5.139, "c": 6.718, "beta": 105.05}, "sites": [["Y", "4i", 0.0879, 0, 0.4352], ["Y", "4i", 0.1596, 0, 0.9668], ["Y", "4i", 0.2987, 0, 0.6778], ["Y", "4i", 0.4704, 0, 0.2123], ["Rh", "2a", 0, 0, 0], ["Zn", "4i", 0.3106, 0, 0.2668]], "relaxed_in": "r²SCAN", "starting_structure": "a calculated one from the Alexandria database"}, "values": {"filled_shells": {"Y 4d": {"electrons_per_atom": 2.2, "centre_eV": -1.42, "lower_mark_eV": -3.4, "upper_mark_eV": -0.3}, "Rh 4d": {"electrons_per_atom": 8.4, "centre_eV": -2.74, "lower_mark_eV": -3.0, "upper_mark_eV": -2.0}, "Zn 3d": {"electrons_per_atom": 9.9, "centre_eV": -7.27, "lower_mark_eV": -7.3, "upper_mark_eV": -7.2}}, "states_at_the_fermi_level_per_eV_per_atom": 0.6, "mean_states_per_eV_per_atom_in_ranges_from_the_fermi_level": {"−1.5 to 0 eV": 0.83, "−0.3 to 0 eV": 0.65, "0 to 0.3 eV": 0.84, "0 to 1.5 eV": 1.21}, "shares_at_the_fermi_level_percent": {"Y 4d": 80, "Rh 4d": 5, "the rest": 15}, "states_at_the_fermi_level_per_eV_per_atom_of_its_element": {"Y 4d": 0.66, "Rh 4d": 0.31, "Zn 3d": 0.013}}, "ground_state": {"method": "r²SCAN", "program": "our DFT code", "energy_above_hull_meV_per_atom": 57, "magnetic_order": "ferromagnetic", "kind_of_order_is_decided_in_this_method": false}, "notes_on_the_results": {"notes": ["Within 1.5 eV of the Fermi level the density of states, per eV and atom and averaged over about 0.1 eV, is highest (1.56) at +1.40 eV. Within 1.5 eV of the Fermi level it is lowest (0.60) at −0.05 eV.", "The remaining notes are on the crystal's structure and ground state.", "The magnetic order is undecided, since the lowest states are too close to rank with confidence. DFT often gives a metal weak moments that the real one lacks, so this one's may not be real."]}, "run_times": {"this_property": ["Our DFT code, r²SCAN single point with density of states (11 atoms, 294 k-points, 1,960-point k-mesh for the density of states, spin-polarised): 2.8 min on 16 vCPUs (AMD EPYC)."]}}